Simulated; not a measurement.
{"formula": "Ca2ZnMoN4", "space_group": "Pmn2_1", "property": "lattice thermal conductivity", "of": {"temperature_K": 300}, "method": {"name": "harmonic phonons by finite displacements in r²SCAN", "program": "Our DFT code for the forces and phonopy 4.13 for the interpolation, with our own scripts for the force constants and sums", "known_error": "In our tests of r²SCAN, 11 of 136 crystals with a measured structure had an imaginary mode, and in 7 crystals whose lowest mode was at 20i to 73i cm⁻¹, VASP's lay within 9 cm⁻¹ of it."}, "notes": ["Wavevectors q are in the reciprocal axes of the conventional cell.", "The remaining notes are on the crystal's structure and ground state.", "The gap in r²SCAN is typically 20 to 30% too narrow, by our tests."], "structure": {"cell": {"a": 6.979, "b": 6.316, "c": 5.451}, "sites": [["Ca", "4b", 0.2477, 0.1837, 0], ["Zn", "2a", 0, 0.3357, 0.4855], ["Mo", "2a", 0, 0.661, 0.9794], ["N", "2a", 0, 0.3984, 0.1231], ["N", "2a", 0, 0.6223, 0.6465], ["N", "4b", 0.2296, 0.8106, 0.0518]], "relaxed_in": "r²SCAN", "starting_structure": "a calculated one from the Alexandria database"}, "values": {"conductivity_W_per_m_K": null}, "ground_state": {"method": "r²SCAN", "program": "our DFT code", "energy_above_hull_meV_per_atom": 41, "magnetic_order": "none"}, "notes_on_the_results": {"notes": ["No conductivity was calculated, since the Boltzmann equation needs every phonon to be real.", "There are imaginary modes at 1 of the 8 wavevectors that were calculated. The lowest calculated mode is 23i cm⁻¹ at q = (0, 1/2, 0). It has 33% of its kinetic energy on Mo, 27% on Ca, 20% on N and 20% on Zn, and moves the atoms mostly along a. So the crystal would probably distort at 0 K, unless zero-point motion prevents it. Heat can make such a structure stable, which harmonic phonons can't show."]}, "run_times": {"this_property": ["Our DFT code, r²SCAN single point (16 atoms, 96 k-points): 29 s on 4 vCPUs (AMD EPYC).", "Our DFT code, r²SCAN single point, 118 runs: from 7 s (16 atoms, 96 k-points) to 30 s (32 atoms, 48 k-points) on 16 vCPUs (AMD EPYC), summing to 34 min.", "Our DFT code, r²SCAN DFPT permittivity and Born charges with their ground state (16 atoms, 72 k-points, further k-points of its own for the field's response): 14 s on 16 vCPUs (AMD EPYC).", "phonopy, phonon spectrum and thermal properties from given force constants (16 atoms): 3 s on 4 vCPUs (AMD EPYC).", "phonopy, phonon density of states from given force constants (16 atoms): 2 s on 4 vCPUs (AMD EPYC).", "Together these used 9.2 vCPU-hours."]}}